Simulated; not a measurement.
{"formula": "C19H14BrNO5", "space_group": "P2_1", "property": "electric field gradients and quadrupole couplings", "method": {"name": "r²SCAN+rVV10", "program": "dft", "known_error": "In our tests on 74 crystals, 83 quadrupole couplings of various elements lay typically 10% from the measured ones, and within 25% four times in five, though small ones can be far off."}, "notes": ["The gradients are for atoms at rest. Vzz is the tensor's principal value of largest size. A coupling is the size of eQVzz/h, for the isotope's tabulated quadrupole moment Q (Stone, IAEA, INDC(NDS)-0833, 2021). A site's number counts its element's sites in the structure's order.", "Our tests had no ²H, and no ¹⁴N in a molecule. Where water or a CH₃, NH₃ or NH₄ group turns, a measured coupling is an average, and can be far smaller.", "The remaining notes are on the crystal's structure and ground state.", "In a crystal of molecules, the gap in r²SCAN+rVV10 was typically 35 to 45% narrower than by G₀W₀ in our tests."], "caution": "Some of these results are doubtful; see the notes after them.", "structure": {"cell": {"a": 12.333, "b": 5.905, "c": 12.015, "beta": 111.28}, "sites": [["C", "2a", 0.0179, -0.0171, 0.1658], ["C", "2a", 0.0577, 0.3195, 0.3025], ["C", "2a", 0.0534, 0.8257, 0.0983], ["C", "2a", 0.073, 0.8444, 0.7336], ["C", "2a", 0.0904, 0.1654, 0.2213], ["C", "2a", 0.0969, 0.4504, 0.8251], ["C", "2a", 0.1009, 0.5, 0.6267], ["C", "2a", 0.137, 0.6149, 0.748], ["C", "2a", 0.1588, 0.8518, 0.0838], ["C", "2a", 0.1944, 0.1944, 0.2016], ["C", "2a", 0.2281, 0.0402, 0.1331], ["C", "2a", 0.2357, 0.7389, 0.5828], ["C", "2a", 0.2535, 0.8548, 0.4906], ["C", "2a", 0.2701, 0.6616, 0.7978], ["C", "2a", 0.2997, 0.7836, 0.7022], ["C", "2a", 0.3509, 0.4581, 0.8382], ["C", "2a", 0.3414, 1.0155, 0.5179], ["C", "2a", 0.3901, 0.9399, 0.729], ["C", "2a", 0.4102, 0.0518, 0.6368], ["H", "2a", -0.0037, 0.6849, 0.0579], ["H", "2a", 0.0953, 0.2533, 0.3939], ["H", "2a", 0.0965, 0.4865, 0.305], ["H", "2a", 0.0922, 0.951, 0.669], ["H", "2a", 0.1083, 0.9307, 0.8199], ["H", "2a", 0.1879, 0.7279, 0.0341], ["H", "2a", 0.1985, 0.82, 0.399], ["H", "2a", 0.2488, 0.3404, 0.2397], ["H", "2a", 0.2889, 0.7752, 0.8745], ["H", "2a", 0.3082, 0.0672, 0.1171], ["H", "2a", 0.3206, 0.3076, 0.7837], ["H", "2a", 0.3568, 0.109, 0.4477], ["H", "2a", 0.4374, 0.5019, 0.8394], ["H", "2a", 0.4436, 0.9744, 0.8211], ["O", "2a", 0.0289, 0.3523, 0.5935], ["O", "2a", 0.1523, 0.5708, 0.5508], ["O", "2a", 0.1599, 0.2934, 0.8753], ["O", "2a", 0.3604, 0.5167, 0.0354], ["O", "2a", 0.4164, 0.1941, 0.991], ["N", "2a", 0.3754, 0.3843, 0.9647], ["Br", "2a", 0.465, 0.7615, 0.3253]], "relaxed_in": "r²SCAN+rVV10", "starting_structure": "a measured one from the Crystallography Open Database"}, "values": {"sites": {"C1": {"Vzz_1e21_V_per_m2": 1.99, "asymmetry": 0.53}, "C2": {"Vzz_1e21_V_per_m2": -0.61, "asymmetry": 0.98}, "C3": {"Vzz_1e21_V_per_m2": 3.6, "asymmetry": 0.14}, "C4": {"Vzz_1e21_V_per_m2": 1.55, "asymmetry": 0.58}, "C5": {"Vzz_1e21_V_per_m2": 3.6, "asymmetry": 0.13}, "C6": {"Vzz_1e21_V_per_m2": 4.72, "asymmetry": 0.16}, "C7": {"Vzz_1e21_V_per_m2": -3.74, "asymmetry": 0.69}, "C8": {"Vzz_1e21_V_per_m2": -0.68, "asymmetry": 0.89}, "C9": {"Vzz_1e21_V_per_m2": 2.93, "asymmetry": 0.09}, "C10": {"Vzz_1e21_V_per_m2": 2.67, "asymmetry": 0.18}, "C11": {"Vzz_1e21_V_per_m2": 3.84, "asymmetry": 0.01}, "C12": {"Vzz_1e21_V_per_m2": -3.6, "asymmetry": 0.7}, "C13": {"Vzz_1e21_V_per_m2": 2.44, "asymmetry": 0.18}, "C14": {"Vzz_1e21_V_per_m2": -1.13, "asymmetry": 0.38}, "C15": {"Vzz_1e21_V_per_m2": 1.85, "asymmetry": 0.51}, "C16": {"Vzz_1e21_V_per_m2": 3.94, "asymmetry": 0.29}, "C17": {"Vzz_1e21_V_per_m2": 2.58, "asymmetry": 0.18}, "C18": {"Vzz_1e21_V_per_m2": 2.49, "asymmetry": 0.25}, "C19": {"Vzz_1e21_V_per_m2": -3.25, "asymmetry": 0.75}, "H1": {"Vzz_1e21_V_per_m2": 2.83, "asymmetry": 0.03, "isotope": "2H", "quadrupole_coupling_size_MHz": 0.195, "highest_NQR_line_MHz": 0.148}, "H2": {"Vzz_1e21_V_per_m2": 2.66, "asymmetry": 0.02, "isotope": "2H", "quadrupole_coupling_size_MHz": 0.184, "highest_NQR_line_MHz": 0.139}, "H3": {"Vzz_1e21_V_per_m2": 2.78, "asymmetry": 0.03, "isotope": "2H", "quadrupole_coupling_size_MHz": 0.192, "highest_NQR_line_MHz": 0.146}, "H4": {"Vzz_1e21_V_per_m2": 2.71, "asymmetry": 0.04, "isotope": "2H", "quadrupole_coupling_size_MHz": 0.187, "highest_NQR_line_MHz": 0.142}, "H5": {"Vzz_1e21_V_per_m2": 2.64, "asymmetry": 0.05, "isotope": "2H", "quadrupole_coupling_size_MHz": 0.183, "highest_NQR_line_MHz": 0.139}, "H6": {"Vzz_1e21_V_per_m2": 2.87, "asymmetry": 0.06, "isotope": "2H", "quadrupole_coupling_size_MHz": 0.199, "highest_NQR_line_MHz": 0.152}, "H7": {"Vzz_1e21_V_per_m2": 2.88, "asymmetry": 0.07, "isotope": "2H", "quadrupole_coupling_size_MHz": 0.199, "highest_NQR_line_MHz": 0.153}, "H8": {"Vzz_1e21_V_per_m2": 2.83, "asymmetry": 0.07, "isotope": "2H", "quadrupole_coupling_size_MHz": 0.196, "highest_NQR_line_MHz": 0.15}, "H9": {"Vzz_1e21_V_per_m2": 2.61, "asymmetry": 0.03, "isotope": "2H", "quadrupole_coupling_size_MHz": 0.18, "highest_NQR_line_MHz": 0.137}, "H10": {"Vzz_1e21_V_per_m2": 2.81, "asymmetry": 0.04, "isotope": "2H", "quadrupole_coupling_size_MHz": 0.194, "highest_NQR_line_MHz": 0.148}, "H11": {"Vzz_1e21_V_per_m2": 2.73, "asymmetry": 0.08, "isotope": "2H", "quadrupole_coupling_size_MHz": 0.189, "highest_NQR_line_MHz": 0.145}, "H12": {"Vzz_1e21_V_per_m2": 2.89, "asymmetry": 0.06, "isotope": "2H", "quadrupole_coupling_size_MHz": 0.2, "highest_NQR_line_MHz": 0.153}, "H13": {"Vzz_1e21_V_per_m2": 2.61, "asymmetry": 0.08, "isotope": "2H", "quadrupole_coupling_size_MHz": 0.181, "highest_NQR_line_MHz": 0.139}, "H14": {"Vzz_1e21_V_per_m2": 2.81, "asymmetry": 0.08, "isotope": "2H", "quadrupole_coupling_size_MHz": 0.194, "highest_NQR_line_MHz": 0.149}, "O1": {"Vzz_1e21_V_per_m2": -15.3, "asymmetry": 0.13, "isotope": "17O", "quadrupole_coupling_size_MHz": 9.45, "highest_NQR_line_MHz": 2.83}, "O2": {"Vzz_1e21_V_per_m2": 15.6, "asymmetry": 0.34, "isotope": "17O", "quadrupole_coupling_size_MHz": 9.63, "highest_NQR_line_MHz": 2.83}, "O3": {"Vzz_1e21_V_per_m2": -17.2, "asymmetry": 0.25, "isotope": "17O", "quadrupole_coupling_size_MHz": 10.7, "highest_NQR_line_MHz": 3.16}, "O4": {"Vzz_1e21_V_per_m2": -22.0, "asymmetry": 0.58, "isotope": "17O", "quadrupole_coupling_size_MHz": 13.6, "highest_NQR_line_MHz": 3.87}, "O5": {"Vzz_1e21_V_per_m2": -21.9, "asymmetry": 0.66, "isotope": "17O", "quadrupole_coupling_size_MHz": 13.6, "highest_NQR_line_MHz": 3.79}, "N": {"Vzz_1e21_V_per_m2": -3.23, "asymmetry": 0.19, "isotope": "14N", "quadrupole_coupling_size_MHz": 1.59, "highest_NQR_line_MHz": 1.27}, "Br": {"Vzz_1e21_V_per_m2": 74.8, "asymmetry": 0.13, "Vzz_axis": "towards a neighbouring C", "isotope": "79Br", "quadrupole_coupling_size_MHz": 559, "highest_NQR_line_MHz": 280}}}, "ground_state": {"method": "r²SCAN+rVV10", "program": "dft", "energy_above_hull_meV_per_atom": 335, "magnetic_order": "none"}, "notes_on_the_results": {"notes": ["Among the atoms of Br, Vzz lies along 2 different directions.", "By Löwdin's projections, Br's p orbital along the axis of Vzz holds 1.20 electrons, and the two across it 1.95 each on average. These counts move charge from anions to cations, so they compare only between sites with like neighbours, and to about 0.03 electron. In our tests such counts followed large changes of a gradient, but not always those of about 10%.", "Where the asymmetry is near 1, Vzz's sign and axis say little."]}, "run_times": {"this_property": ["r²SCAN+rVV10 single point with electric field gradients (80 atoms, 48 k-points): 27 s on 16 vCPUs (AMD EPYC).", "r²SCAN+rVV10 single point (80 atoms, 48 k-points): 71 s on 16 vCPUs (Intel Xeon).", "Together these used 26 vCPU-minutes."]}}